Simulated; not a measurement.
{"material": "amorphous ZrO₂", "defect": "As in place of Zr", "method": "These results are calculated by density functional theory, in the hybrid HSE06 unless a key names another functional. The film is modelled by 6 periodic cells, with no surface, which were chosen from 12 for a low energy and a wide gap. First the learned potential PET-MAD-S 1.6 quenched them from the melt at about 70 K/ps, with springs to keep hot anions from pairing. r²SCAN then aged each by keeping whichever of over 100 local disturbances lowered it, and r²SCAN+rVV10 relaxed it to zero stress. Plain r²SCAN then relaxed its atoms once more. Each site is a random Zr atom of a cell. The film only relaxes about the defect, and isn't melted or annealed with it, so an impurity that was there during growth may be bonded otherwise. Our plane-wave PAW DFT code relaxed each charge at fixed volume and spin, first in r²SCAN (500 eV) from distorted starts and from the neighbouring charges' structures, and then in HSE06 (450 eV) from the best of those, at Γ. Spin–orbit coupling and zero-point motion are left out. Charged cells have Kumagai and Oba's correction, and vertical levels that of Gake et al., both in our own code, with the film's dielectric constants from perturbation theory in r²SCAN, at Γ in one to three of its cells.", "known_error": "In our tests, mostly on vacancies, H and main-group guests in oxides and nitrides, a site's thermodynamic level in HSE06 moved by 0.05 eV in VASP at the same structures (root mean square), by 0.2 in a cell four times as large, and by 0.2 with 60% more starts, which moved a mean of six sites by 0.1. Most hardly moved, and a few by 1 eV or more. Those starts moved HSE06's vertical levels by 0.4 eV, and formation energies in both HSE06 and r²SCAN by 0.2, apart from two sites in Si₃N₄. Where we compared them, HSE06's gaps of such cells lay from about 1.5 eV under measured ones (SiO₂ and AlN) to about 1 over (Nb₂O₅), so whether a level near an edge is in a real film's gap isn't settled.", "check_against_measurements": "In HSE06, eleven vertical levels in amorphous oxides were 0.9 eV from measured absorption, photoemission and detrapping energies (root mean square), which misses our bar of 0.6, though an absorption also has the attraction that these leave out. The error in a change was 1.2 eV, against 2.1 for predicting none. HSE06's thermodynamic levels in two silicate glasses failed against redox potentials in melts: under 80% of pairs were in order, and changes were worse than predicting none. A melt compensates each charge and these cells don't, and the errors follow the defect's charge, by about 1 eV for each unit.", "definitions": "A level is the Fermi level at which two relaxed charges are equal in energy, whatever barrier lies between them. A vertical level keeps the atoms of its first charge, and has no attraction between electron and hole. Each method's edges are its own highest filled and lowest empty levels of the same cell with nothing added. They can be tail states, and they and the film's own traps can lie on the miscoordinated atoms that a fast quench leaves. U is the level at which a charge gains an electron less that at which it loses one. It is given only at sites where every carrier is on or beside the defect, and the spin on the As changes in both steps with no bond between anions made or broken, so its mean needn't be the difference of the mean levels. A carrier counts as spread if under about half of it lies in a sphere of 15 atoms' volume. So small a cell can't hold a shallow, hydrogen-like state. A state with no unpaired electron is spin-restricted. Each method has its own state of each charge, which is the lowest that it found, except that one with a spread carrier has to be 0.7 eV lower to count, and one with a carrier trapped elsewhere 0.5 eV. Charges that weren't tried can be lower, as the film itself can trap further carriers. A bond is any contact within 0.45 Å of the covalent radii's sum that no third atom bridges at over 80°. Formation energies have the Fermi level at the method's own valence edge, and exchange atoms with black As and ω-Zr. They leave out what the glass itself gained, where undoing the defect shows a gain. If the As held all the change, its formal valence would be the charge plus 4. An atom's spin or share is that in its Voronoi cell.", "charges_tried": ["+1", "0", "−1"], "site": "6 of 6", "place_angstrom": [1.09, 4.3, 6.12], "bonds_of_the_Zr_that_was_there_in_r2scan": "O at 2.05, O at 2.10, O at 2.11, O at 2.12, O at 2.12, O at 2.15, O at 2.45 Å", "the_host_cells_atoms_by_number_of_bonds_in_r2scan": {"O": {"2": 3, "3": 46, "4": 23}, "Zr": {"5": 1, "6": 15, "7": 19, "8": 1}}, "structure_before_relaxing_made_from_the_r2scan_host": {"lattice_angstrom": [[10.994, 0.081, 0.074], [0.081, 10.905, 0.126], [0.074, 0.126, 11.398]], "positions_angstrom": {"O1": [4.86, 6.27, 2.72], "O2": [1.33, 9.78, 9.16], "O3": [1.56, 4.63, 2.19], "O4": [8.63, 9.08, 5.44], "O5": [1.15, 8.59, 0.86], "O6": [3.17, 3.55, 7.18], "O7": [1.29, 1.63, 1.76], "O8": [3.25, 0.79, 4.55], "O9": [8.78, 1.88, 11.35], "O10": [1.94, 6.89, 8.3], "O11": [4.23, 0.2, 7.14], "O12": [4.74, 4.0, 4.58], "O13": [1.36, 8.25, 5.72], "O14": [10.68, 7.02, 3.38], "O15": [9.12, 9.49, 0.29], "O16": [6.85, 5.17, 5.95], "O17": [9.93, 2.84, 2.06], "O18": [4.96, 5.86, 8.53], "O19": [7.55, 9.6, 9.31], "O20": [2.74, 5.62, 5.71], "O21": [7.05, 10.8, 6.62], "O22": [7.15, 7.21, 10.56], "O23": [6.08, 8.7, 4.34], "O24": [2.41, 1.27, 8.63], "O25": [8.53, 10.79, 3.04], "O26": [8.61, 3.41, 7.22], "O27": [5.68, 0.13, 3.44], "O28": [7.58, 5.42, 1.07], "O29": [0.25, 1.06, 4.26], "O30": [7.29, 3.99, 10.38], "O31": [9.87, 10.48, 9.27], "O32": [3.7, 9.11, 5.3], "O33": [3.99, 8.4, 8.26], "O34": [10.1, 6.32, 1.08], "O35": [4.88, 6.81, 5.82], "O36": [9.74, 4.17, 11.08], "O37": [2.22, 6.03, 0.09], "O38": [5.79, 3.35, 7.77], "O39": [5.4, 1.76, 5.48], "O40": [8.26, 4.4, 3.23], "O41": [3.13, 10.69, 11.05], "O42": [10.56, 3.95, 4.82], "O43": [4.65, 7.76, 10.76], "O44": [3.84, 3.52, 2.21], "O45": [0.65, 4.57, 8.17], "O46": [1.56, 3.14, 10.99], "O47": [7.77, 1.54, 8.84], "O48": [0.28, 0.12, 0.01], "O49": [0.97, 2.34, 6.91], "O50": [8.19, 2.13, 5.07], "O51": [9.76, 0.25, 6.69], "O52": [10.43, 7.45, 10.1], "O53": [6.68, 10.76, 0.66], "O54": [9.17, 5.47, 8.89], "O55": [4.88, 5.27, 11.4], "O56": [10.93, 6.08, 6.26], "O57": [7.51, 7.74, 2.2], "O58": [3.2, 4.48, 9.71], "O59": [2.13, 3.36, 4.54], "O60": [9.99, 8.19, 7.39], "O61": [2.49, 6.91, 3.2], "O62": [8.65, 6.5, 4.8], "O63": [4.62, 2.54, 10.69], "O64": [10.85, 9.64, 4.29], "O65": [10.77, 2.22, 9.39], "O66": [2.59, 9.57, 2.97], "O67": [6.43, 2.47, 2.07], "O68": [5.2, 10.3, 9.78], "O69": [3.85, 0.82, 1.68], "O70": [1.78, 10.8, 6.7], "O71": [5.13, 8.7, 1.71], "O72": [6.96, 8.06, 7.41], "Zr73": [1.81, 3.17, 8.94], "Zr74": [4.86, 4.76, 6.45], "Zr75": [8.81, 6.31, 2.68], "Zr76": [0.59, 2.77, 3.28], "Zr77": [10.78, 2.15, 0.3], "Zr78": [8.27, 11.0, 10.63], "Zr79": [2.06, 10.68, 1.35], "Zr80": [8.59, 9.63, 7.56], "Zr81": [4.85, 0.69, 11.36], "Zr82": [5.99, 8.37, 9.26], "Zr83": [8.92, 3.3, 9.26], "Zr84": [1.01, 6.73, 1.73], "Zr85": [5.31, 10.55, 5.5], "Zr86": [2.97, 1.64, 6.38], "Zr87": [1.74, 10.13, 4.79], "Zr88": [10.83, 6.56, 8.28], "Zr89": [9.38, 0.24, 4.6], "Zr90": [4.16, 8.17, 3.35], "Zr91": [8.58, 4.17, 5.24], "Zr92": [4.9, 2.08, 3.3], "Zr93": [6.91, 7.29, 5.61], "Zr94": [7.09, 1.93, 6.89], "Zr95": [8.93, 6.11, 10.81], "Zr96": [6.99, 9.75, 2.47], "Zr97": [0.28, 0.51, 7.99], "Zr98": [10.95, 9.33, 10.79], "Zr99": [10.35, 7.87, 5.25], "Zr100": [8.01, 3.36, 1.32], "Zr101": [3.33, 10.3, 8.94], "Zr102": [2.94, 4.11, 0.49], "Zr103": [3.01, 7.53, 6.56], "Zr104": [3.26, 4.99, 3.58], "Zr105": [5.44, 4.09, 9.67], "Zr106": [3.37, 6.56, 9.74], "Zr107": [5.81, 6.78, 0.9], "As108": [1.09, 4.3, 6.12]}}, "gap_in_hse06_ev": 5.24, "gap_in_r2scan_ev": 4.07, "levels": [{"charges": "+1/0", "above_valence_edge_in_hse06_ev": 3.58, "below_conduction_edge_in_hse06_ev": 1.66, "above_valence_edge_in_r2scan_ev": 2.66}, {"charges": "0/−1", "above_valence_edge_in_hse06_ev": 1.68, "below_conduction_edge_in_hse06_ev": 3.56, "above_valence_edge_in_r2scan_ev": 0.97}, {"charges": "+1/−1", "above_valence_edge_in_hse06_ev": 2.63, "below_conduction_edge_in_hse06_ev": 2.61, "above_valence_edge_in_r2scan_ev": 1.82}], "vertical_levels": [{"from_charge": "0", "to_charge": "+1", "above_valence_edge_in_hse06_ev": 1.16, "below_conduction_edge_in_hse06_ev": 4.08}, {"from_charge": "0", "to_charge": "−1", "above_valence_edge_in_hse06_ev": 3.72, "below_conduction_edge_in_hse06_ev": 1.52}, {"from_charge": "−1", "to_charge": "0", "above_valence_edge_in_hse06_ev": 0.49, "below_conduction_edge_in_hse06_ev": 4.75}], "u_by_charge_in_hse06_ev": {"0": -1.89}, "states_in_hse06": [{"charge": "+1", "unpaired_electrons": 0, "lowest_of_the_charges_tried_at_fermi_levels": "below 2.63 eV", "formation_energy_in_r2scan_ev": 6.29, "correction_included_in_hse06_ev": 0.0, "bonds_of_the_added_As": "O at 1.72, O at 1.76, O at 1.76, O at 1.77, O at 1.85 Å", "unpaired_electrons_tried_in_either_method": [0], "starts": {"HSE06": 1, "r²SCAN": 8}, "largest_force_ev_per_angstrom": 0.035, "relaxed_positions_of_atoms_that_moved_over_0.15_angstrom": {"O6": [3.46, 3.46, 7.31], "O10": [1.96, 6.69, 8.28], "O11": [4.04, 0.27, 7.07], "O13": [1.33, 8.28, 5.86], "O20": [2.39, 5.52, 5.6], "O24": [2.16, 1.36, 8.46], "O26": [8.75, 3.47, 7.16], "O29": [0.15, 1.11, 4.12], "O35": [4.72, 6.65, 5.8], "O38": [6.05, 3.37, 7.8], "O39": [5.56, 1.76, 5.46], "O42": [10.68, 4.15, 4.64], "O45": [0.23, 4.52, 8.85], "O47": [7.92, 1.59, 8.83], "O49": [0.99, 3.14, 6.8], "O54": [8.95, 5.63, 8.93], "O56": [10.95, 5.81, 6.37], "O60": [9.91, 8.02, 7.37], "O70": [1.46, 11.2, 6.49], "Zr73": [1.78, 3.35, 8.87], "Zr74": [4.98, 4.63, 6.52], "Zr76": [0.62, 2.74, 3.12], "Zr83": [9.03, 3.47, 9.2], "Zr86": [2.85, 1.8, 6.29], "Zr94": [7.26, 1.9, 6.9], "As108": [0.99, 4.44, 5.68]}}, {"charge": "0", "unpaired_electrons": 1, "carriers": "on or beside the defect", "formation_energy_in_r2scan_ev": 8.95, "bonds_of_the_added_As": "O at 1.76, O at 1.82, O at 1.84, O at 1.93 Å", "atoms_with_most_spin": [{"atom": "As108", "spin": 0.33}, {"atom": "O56", "spin": 0.24, "from_the_added_atom_angstrom": 1.9, "bonds": "As at 1.93, Zr at 2.12, Zr at 2.25 Å"}, {"atom": "O49", "spin": 0.16, "from_the_added_atom_angstrom": 1.8, "bonds": "As at 1.82, Zr at 2.31, Zr at 2.33, Zr at 2.50 Å"}, {"atom": "O59", "spin": 0.1, "from_the_added_atom_angstrom": 1.8, "bonds": "As at 1.84, Zr at 2.14, Zr at 2.23, Zr at 2.73 Å"}], "unpaired_electrons_tried_in_either_method": [1], "starts": {"HSE06": 1, "r²SCAN": 15}, "largest_force_ev_per_angstrom": 0.042, "relaxed_positions_of_atoms_that_moved_over_0.15_angstrom": {"O6": [3.31, 3.5, 7.26], "O10": [1.96, 6.73, 8.28], "O20": [2.97, 5.68, 5.64], "O24": [2.28, 1.3, 8.55], "O35": [4.99, 6.88, 6.03], "O45": [0.27, 4.44, 8.56], "O49": [0.91, 2.57, 6.82], "O54": [9.01, 5.62, 8.89], "O56": [10.96, 5.91, 6.28], "O59": [1.97, 3.5, 4.61], "O63": [4.73, 2.46, 10.61], "O70": [1.65, 10.96, 6.61], "Zr83": [9.05, 3.45, 9.17], "As108": [0.85, 4.14, 5.91]}}, {"charge": "−1", "unpaired_electrons": 0, "carriers": "on or beside the defect", "lowest_of_the_charges_tried_at_fermi_levels": "above 2.63 eV", "formation_energy_in_r2scan_ev": 9.92, "correction_included_in_hse06_ev": 0.13, "bonds_of_the_added_As": "O at 1.79, O at 1.81, O at 1.85 Å", "unpaired_electrons_tried_in_either_method": [0, 2], "starts": {"HSE06": 1, "r²SCAN": 28}, "largest_force_ev_per_angstrom": 0.021, "relaxed_positions_of_atoms_that_moved_over_0.15_angstrom": {"O6": [3.31, 3.51, 7.22], "O10": [1.92, 6.66, 8.22], "O13": [1.32, 8.1, 5.71], "O20": [3.05, 5.68, 5.55], "O25": [8.51, 10.67, 3.14], "O26": [8.69, 3.52, 7.14], "O35": [4.99, 6.91, 6.1], "O40": [8.51, 4.5, 3.27], "O42": [10.67, 3.79, 4.83], "O45": [0.22, 4.42, 8.55], "O47": [7.93, 1.64, 8.79], "O54": [8.98, 5.61, 8.88], "O56": [10.16, 5.9, 6.29], "O62": [8.5, 6.69, 4.63], "O64": [10.81, 9.64, 4.44], "O67": [6.54, 2.58, 2.17], "Zr83": [9.08, 3.46, 9.15], "Zr88": [10.75, 6.46, 8.21], "Zr91": [8.78, 4.58, 5.37], "Zr100": [8.14, 3.41, 1.39], "As108": [1.02, 4.0, 5.92]}}]}